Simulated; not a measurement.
{"property": "adsorption energy", "adsorbate": "SiMe3(vinyl)", "adsorbate_name": "vinyltrimethylsilane", "adsorbate_formula": "C5H12Si", "surface": "bare Cu(111)", "series": ["Adsorption of SiMe3(vinyl) on the metals, nitrides and oxides that meet in selective deposition, changing the surface"], "definition": "The energy of the slab with one adsorbate, less those of the relaxed clean slab and the free adsorbate, so that a negative one means binding. It has no zero-point, thermal or spin–orbit term.", "method": "Plane-wave PAW DFT, with a dipole correction and Gaussian smearing of 0.2 eV, extrapolated to none. r²SCAN+rVV10 relaxed the slabs at a cutoff of 570 eV with a shifted 2×2 mesh, and their energies are single points with a shifted 4×4 mesh. rev-vdW-DF2 and vdW-DF2 each relaxed the lowest structure and its references again, with no search of its own (so a looser form may be lower in it) and with the slab scaled to its own lattice, at 510 eV (570 for vdW-DF2). The free adsorbate is in a box, at Γ with 0.01 eV of smearing, relaxed from a conformer that the learned potential OrbMol chose. The DFT code's cutoffs are the middle of a smooth edge, and its single points have its search for lower electronic states. The slab's runs have no spin.", "slab": "The slab was cut from the bulk crystal, with 4 atomic layers. The lowest 2 are held at the bulk's places. Its cell has 64 Cu, and one adsorbate on one side, which is 1.14 per nm².", "search": "The learned potential PET-MAD with D3 and another learned potential proposed poses from 240 starts and 48 further moves. DFT took a few steps in 10 trials, and went on to relax 3. The search was for the whole molecule, and didn't look for its reactions, whose products may lie much lower. Starts were put in contact, so a barrier may lie between the gas and a structure here.", "known_errors": "Against 16 measured energies of NH₃ and small organic molecules on Cu, Ag, Au and Pt, r²SCAN+rVV10 failed our check. It missed them by 0.22 eV on average (31% of their mean), always binding too strongly, and changes between like cases by 0.22 eV (42%). The other methods' errors in the energies were 11% in rev-vdW-DF2, 34% in vdW-DF2 and 55% in RPBE (4 cases). None of those adsorbates had Si. Against the RPA on its own structures, on Cu, Ru, Mo and TiN, r²SCAN+rVV10 bound molecules more strongly by 0.42 eV on average (44%, in 38 cases), and atoms and radicals by 0.45 eV (12%, in 17). rev-vdW-DF2 did so by 21% and 13%. In 70 random cases, two searches that were at least as thorough as this one differed by over 0.05 eV in five (by up to 1.2 eV, or about 50%), and in a sixth only one of them found a minimum with the molecule whole. So a lower structure is missed in a few per cent or more. In 25 cases, 1.3 to 2 times the area moved the energy by 0.02 eV on average (1%), and 0.19 at most. On ten metallic faces two more held layers moved CO's and O's energies by 0.06 eV on average (2%), and by 0.13 at most.", "adsorption_energy_eV": {"r²SCAN+rVV10": -0.88, "rev-vdW-DF2": -0.59, "vdW-DF2": -0.43}, "agreement": "The 3 functionals agree on the sign. They span 0.45 eV, or 51% of r²SCAN+rVV10's value.", "log10_of_the_desorption_rate_per_s": {"about": "Only an estimate, which takes the binding energy for the barrier. Its prefactor of 1e16 per second is assumed, and could be off by two or three powers of ten. Each 0.1 eV of error in the energy is about another, and r²SCAN+rVV10 mostly binds too strongly, so the true rate is probably higher, and may lie outside the range. A reaction may come first.", "150 °C": {"r²SCAN+rVV10": 6, "range_over_the_functionals": [6, 11]}, "300 °C": {"r²SCAN+rVV10": 8, "range_over_the_functionals": [8, 12]}}, "in_r²SCAN+rVV10": {"geometry": {"about": "A bond here is a distance within 0.4 Å of the sum of two covalent radii, or 0.3 Å with H.", "binding": "1 of its C is bonded to 1 Cu of the surface; 1 of its C is bonded to 2 Cu of the surface.", "bonds_to_the_surface": {"adsorbate C (which had bonds to 1 C, 1 H and 1 Si) to surface Cu": {"ang": [2.12], "bond_index_ICOBI": [0.23]}, "adsorbate C (which had bonds to 1 C and 2 H) to surface Cu": {"ang": [2.21, 2.46], "bond_index_ICOBI": [0.18, 0.11]}}, "height_of_its_lowest_C_over_the_outermost_Cu_ang": 2.03, "its_most_changed_bonds_free_and_adsorbed_ang": {"C–C": [[1.333, 1.402]], "Si–C": [[1.866, 1.88], [1.873, 1.879], [1.873, 1.867], [1.87, 1.867]], "C–H": [[1.086, 1.099], [1.092, 1.097], [1.092, 1.097], [1.091, 1.095]]}, "largest_move_in_the_slab_but_for_H_ang": {"Cu": 0.22}, "shortest_distance_to_its_periodic_images_ang": 4.43}, "parts_of_the_energy_eV": {"straining_the_slab": 0.11, "straining_the_adsorbate": 0.53, "between_its_periodic_images_without_the_slab": -0.01, "joining_the_two_in_those_shapes": -1.51}, "rVV10's_term_within_the_whole_eV": -0.56, "bader_charges_e": {"net_on_the_adsorbate's_atoms": -0.17, "at_its_closest_bonds_before_and_after": {"adsorbate C (which had bonds to 1 C, 1 H and 1 Si)": [-0.72, -0.79], "adsorbate C (which had bonds to 1 C and 2 H)": [-0.06, -0.19], "surface Cu": [-0.03, 0.15]}}, "dipole_of_the_free_adsorbate_debye": 0.19, "work_function_clean_and_covered_eV": [4.93, 3.94], "d_band_centre_of_the_clean_site_from_the_fermi_level_eV": {"Cu": -2.6}, "structure": {"about": "In Å, from the slab's nearest atom, with z along the outward normal.", "cell_ang": [[10.07, 0.0, 0.0], [-5.035, 8.721, 0.0], [0.0, 0.0, 27.0]], "adsorbate": ["C 0.35 1.35 2.03", "C 1.59 1.94 2.30", "Si 1.78 3.42 3.44", "C 1.82 2.64 5.15", "C 0.31 4.57 3.33", "C 3.38 4.34 3.18", "H 0.25 0.26 2.05", "H -0.57 1.89 2.28", "H 2.43 1.24 2.34", "H 1.93 3.41 5.92", "H 2.66 1.95 5.24", "H 0.90 2.09 5.35", "H -0.65 4.04 3.43", "H 0.28 5.12 2.38", "H 0.36 5.31 4.13", "H 4.22 3.66 3.03", "H 3.34 5.01 2.31", "H 3.60 4.96 4.05"], "nearest_atoms_of_the_slab": ["Cu 0.00 0.00 0.00", "Cu 1.27 2.19 0.21", "Cu -1.28 2.19 -0.02", "Cu 0.00 4.40 -0.03", "Cu 2.53 4.37 -0.02", "Cu 2.57 -0.03 -0.05", "Cu 3.78 6.55 -0.02", "Cu 3.80 2.18 -0.02", "Cu 5.05 4.37 -0.02", "Cu 1.27 6.55 -0.02", "Cu -1.25 6.54 -0.01", "Cu 1.27 -2.18 -0.02", "Cu -2.52 0.00 -0.02", "Cu 5.05 0.00 -0.01", "Cu -2.51 4.37 -0.01"]}}, "as_the_other_functionals_relaxed_it": {"rev-vdW-DF2": {"lattice_longer_by_percent": 1.3, "binding": "2 of its C are each bonded to 1 Cu of the surface.", "bond_from_its_C_to_Cu_ang": 2.21}, "vdW-DF2": {"lattice_longer_by_percent": 5.4, "binding": "No atom of it is within bonding distance of the surface, and it has no ordinary hydrogen bond.", "distance_from_its_H_to_Cu_ang": 2.64}}, "orbital_levels_from_the_vacuum_eV": {"about": "An empty level within 1.2 eV of the vacuum is left out.", "r²SCAN+rVV10": {"free_adsorbate": {"highest_filled": -6.67}}}, "runs_below": "They are those on the slab with its adsorbate, and any that ran out of memory. The references' had like inputs, and are left out with their warnings. The first steps were stopped after six on purpose, which the DFT code can call a failure.", "run_times": ["relaxations with a learned potential, and not DFT (82 atoms): 33 s on one shared H100.", "search for poses with the learned potential PET-MAD-S 1.6.0 and D3 (82 atoms): 1,166 s on 16 vCPUs (AMD EPYC).", "r²SCAN+rVV10 first steps from several poses in the DFT code, 3 runs (82 atoms): 854 to 1,123 s each on 8 vCPUs (AMD EPYC, Intel Xeon).", "r²SCAN+rVV10 relaxation, 3 runs (82 atoms): 698 to 1,097 s each on 8 vCPUs (AMD EPYC, Intel Xeon).", "r²SCAN+rVV10 single point (82 atoms): 712 s on 16 vCPUs (AMD EPYC).", "rev-vdW-DF2 relaxation (82 atoms): 619 s on 8 vCPUs (AMD EPYC).", "rev-vdW-DF2 single point (82 atoms): 123 s on 16 vCPUs (AMD EPYC).", "vdW-DF2 relaxation (82 atoms): 934 s on 8 vCPUs (AMD EPYC).", "vdW-DF2 single point (82 atoms): 129 s on 16 vCPUs (AMD EPYC)."]}